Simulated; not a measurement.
{"formula": "NbMnSi", "space_group": "P-62m", "property": "surface energy and work function", "of": {"face": "(1 1 -2 1)", "terminations": ["2 Si, with 2 Nb at 0.22 Å beneath it as cut", "MnSi, with Nb at 0.42 Å beneath it as cut"]}, "method": {"name": "r²SCAN on a slab", "program": "dft", "known_error": "In our r²SCAN tests on four faces of Fe and Ni, work functions were 0.25 to 1.0 eV too low, and Fe's mean surface energy matched measurement; other magnets' are untested."}, "notes": ["The slab was started in the crystal's magnetic order, and no other was tried at the face.", "The surface stress is rough: in our test on one face of a metal, it went from 0.8 to 1.9 N/m with the mesh and the thickness.", "The moments are sizes, for each element's outermost atoms, however deep those lie. Each is within a sphere whose radius is about 0.4 of its atom's shortest bond, so a change in that bond at the face changes the value by that alone.", "The slab's two sides differ, so its energy and stress are their means, and any pair of numbers is in the order of the terminations.", "The slab is bare and stoichiometric. A learned potential (PET-OMat) chose its cut and starting positions, from which r²SCAN relaxed it, with its middle held. A reconstruction may have been missed, and no other thickness was tried.", "The remaining notes are on the crystal's structure and ground state.", "A real form can lie above another if it is made at high pressure or temperature. DFT can also misrank two forms, as r²SCAN puts rutile above anatase, and hcp Co above bcc.", "r²SCAN can give a metal moments that are too large, or that the real one lacks, and can choose the wrong order."], "caution": "The crystal's structure or ground state is in some doubt; see the notes after the results.", "structure": {"cell": {"a": 6.495, "c": 3.537}, "sites": [["Nb", "3f", 0.4112, 0, 0], ["Mn", "3g", 0.7503, 0, 0.5], ["Si", "1a", 0, 0, 0], ["Si", "2d", "1/3", "2/3", 0.5]], "relaxed_in": "r²SCAN", "starting_structure": "a measured one from the Crystallography Open Database", "slab": {"atoms": 90, "thickness_A": 12.0, "surface_cell": {"a": 9.6, "b": 11.25, "gamma": 90.0}}}, "values": {"mean_surface_energy_J_per_m2": 2.23, "work_function_eV": [4.54, 4.34], "mean_tensile_surface_stress_averaged_over_directions_N_per_m": 1.4, "outer_atoms_move_out_from_slab_middle_A": [{"Si": 0.05}, {"Si": 0.17, "Mn": 0.02}], "moment_within_spheres_of_topmost_atoms_μB": [{"Mn": 3.38}, {"Mn": 3.53}], "their_moment_within_spheres_in_the_crystal_μB": [{"Mn": 2.82}, {"Mn": 2.8}]}, "ground_state": {"method": "r²SCAN", "program": "dft", "energy_above_hull_meV_per_atom": 11, "magnetic_order": "antiferromagnetic"}, "notes_on_the_results": {"notes": ["The cut breaks 16.7 Nb–Mn (2.82 to 2.94 Å), 13.0 Nb–Si (2.64 to 2.67 Å), 9.3 Mn–Si (2.40 to 2.48 Å), 7.4 Nb–Nb (3.38 to 3.40 Å) and 3.7 Mn–Mn (2.80 Å) bonds per nm², for the two new faces together.", "The remaining notes are on the crystal's structure and ground state.", "The crystal lies 11 meV per atom above another structure of this formula, one built by analogy with a form of NbFeSi, in space group Pnma.", "In its magnetic order, a distortion shifts atoms by up to 0.02 Å, which is averaged out in the structure that is given."]}, "run_times": {"this_property": ["The learned potential PET-OMat, first guess at the structure, which DFT may not use (18 atoms): 11 s on 4 vCPUs (Intel Xeon).", "The learned potential PET-OMat, screening and relaxations of candidate slabs, 4 runs: from 27 s (at most 96 atoms, 1 face) to 3.6 min (at most 96 atoms, 8 faces) on 16 vCPUs, summing to 7.4 min.", "r²SCAN relaxation in a fixed cell (90 atoms, 16 k-points, spin-polarised, cell with vacuum, 7 steps): 4.5 min on 16 vCPUs (AMD EPYC).", "r²SCAN single point (90 atoms, 30 k-points, spin-polarised, cell with vacuum): 13 s on one H100 GPU.", "r²SCAN single point (18 atoms, 840 k-points, spin-polarised): 69 s on 16 vCPUs (AMD EPYC).", "r²SCAN relaxation in a fixed cell, 2 runs (spin-polarised, cell with vacuum): 83 s (18 atoms, 66 k-points, 5 steps) and 3.6 min (54 atoms, 24 k-points, 7 steps) on 16 vCPUs (Intel Xeon).", "r²SCAN single point, 4 runs (spin-polarised): from 60 s (18 atoms, 855 k-points) to 8.9 min (54 atoms, 45 k-points, cell with vacuum) on 16 vCPUs (Intel Xeon), summing to 12 min.", "Together these used 8.2 vCPU-hours and 13 s of an H100.", "These runs were for 3 cuts of its faces together."]}}